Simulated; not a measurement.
{"formula": "ZrInAl2", "space_group": "P4/mmm", "property": "electric field gradients and quadrupole couplings", "method": {"name": "r²SCAN", "program": "dft", "known_error": "In our tests on 74 crystals, 83 quadrupole couplings of various elements lay typically 10% from the measured ones, and within 25% four times in five, though small ones can be far off."}, "notes": ["The gradients are for atoms at rest. Vzz is the tensor's principal value of largest size. A coupling is the size of eQVzz/h, for the isotope's tabulated quadrupole moment Q (Stone, IAEA, INDC(NDS)-0833, 2021).", "Spin–orbit coupling is left out, which can move the gradients at and beside In. In our tests it moved some heavy elements' by next to nothing, and Bi's in Bi₂Se₃ by over half."], "caution": "Some of these results are doubtful; see the notes after them.", "structure": {"cell": {"a": 4.265, "c": 4.122}, "sites": [["Zr", "1a", 0, 0, 0], ["In", "1c", 0.5, 0.5, 0], ["Al", "2e", 0, 0.5, 0.5]], "relaxed_in": "r²SCAN", "starting_structure": "a calculated one from the Alexandria database"}, "values": {"sites": {"Zr": {"Vzz_1e21_V_per_m2": -1.75, "asymmetry": 0.0, "isotope": "91Zr", "quadrupole_coupling_size_MHz": 7.45, "highest_NQR_line_MHz": 2.24}, "In": {"Vzz_1e21_V_per_m2": 9.39, "asymmetry": 0.0, "isotope": "115In", "quadrupole_coupling_size_MHz": 175, "highest_NQR_line_MHz": 29.2}, "Al": {"Vzz_1e21_V_per_m2": 2.32, "asymmetry": 0.14, "Vzz_axis": "at right angles to c", "isotope": "27Al", "quadrupole_coupling_size_MHz": 8.24, "highest_NQR_line_MHz": 2.46}}}, "ground_state": {"method": "r²SCAN", "program": "dft", "energy_above_hull_meV_per_atom": 103, "magnetic_order": "none"}, "notes_on_the_results": {"notes": ["Among the atoms of Al, Vzz lies along 2 different directions.", "By Löwdin's projections, Al's p orbital along the axis of Vzz holds 0.61 electrons, and the two across it 0.76 each on average. These counts move charge from anions to cations, so they compare only between sites with like neighbours, and to about 0.03 electron. In our tests an imbalance of under 0.2 electron followed the gradient poorly.", "At Zr and In, a coarser mesh of k-points may change the gradient by up to a quarter, or by 0.04 × 10²¹ V/m² where it is small."]}, "run_times": {"this_property": ["r²SCAN single point with electric field gradients (4 atoms, 12,844 k-points): 12 s on 16 vCPUs (Intel Xeon).", "r²SCAN single point with electric field gradients (4 atoms, 5,096 k-points): 31 s on 4 vCPUs (Intel Xeon).", "r²SCAN single point (4 atoms, 2,662 k-points): 15 s on 4 vCPUs (Intel Xeon).", "Together these used 6.3 vCPU-minutes."]}}